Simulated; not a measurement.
{"formula": "CeSc2WO8", "space_group": "Cmmm", "property": "Bader charges", "method": {"name": "r²SCAN, with Bader's analysis of the density", "program": "our DFT code", "known_error": "In our tests on over 100 crystals, our DFT code's and VASP's mean charges of an element differed by 0.01 e in the median, and by about 0.3 e at most, in perchlorates, where our DFT code's match a calculation with all the electrons."}, "notes": ["A Bader charge is not an oxidation state: in a salt it's usually smaller, and in an alloy it also counts how the atoms share the space.", "Our own script averages the atoms' charges, and gives any maximum of the density on a bond between two like atoms of a non-metal or metalloid to those atoms.", "The values leave out spin–orbit coupling.", "The remaining notes are on the crystal's structure and ground state.", "The gap in r²SCAN is typically 20 to 30% too narrow, by our tests.", "With spin–orbit coupling a gap in r²SCAN is usually too narrow, so it needn't be nearer the real one than the gap without."], "values": {"mean_charges_e": {"Ce": 2.4, "Sc": 2.15, "W": 3.18, "O": -1.23}, "mean_basin_volumes_Å3": {"Ce": 15.7, "Sc": 8.6, "W": 8.6, "O": 13.8}}, "structure": {"cell": {"a": 6.733, "b": 6.811, "c": 6.61}, "sites": [["Ce", "2a", 0, 0, 0], ["Sc", "4l", 0, 0.5, 0.2569], ["W", "2d", 0, 0, 0.5], ["O", "4g", 0.3143, 0, 0], ["O", "4h", 0.2867, 0, 0.5], ["O", "8n", 0, 0.1918, 0.2877]], "relaxed_in": "r²SCAN", "starting_structure": "a calculated one from the Alexandria database"}, "ground_state": {"method": "r²SCAN", "program": "our DFT code", "energy_above_hull_meV_per_atom": 67, "magnetic_order": "none"}, "run_times": {"this_property": ["Our DFT code, r²SCAN single point with Bader charges (12 atoms, 256 k-points): 15 s on 4 vCPUs (AMD EPYC)."]}}